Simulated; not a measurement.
{"formula": "Ba2LaNbO6", "space_group": "C2/m", "property": "pair of antisites", "of": {"defect": "Ba and La on each other's sites", "charge": 0}, "method": {"name": "r²SCAN supercell, relaxed in a fixed cell", "program": "dft", "known_error": "It wasn't checked against measurement; in our tests larger cells changed it by up to 0.52 eV, and may change it by more where the two atoms aren't neighbours or leave their sites."}, "notes": ["Two nearby atoms of unlike elements, from among Ba, La and Nb, were exchanged in a supercell of 60 atoms that repeats every 10.5 Å, and all atoms were relaxed in the fixed cell.", "Only the neutral defect was calculated, though in a crystal with a gap a charged one may cost less.", "The remaining notes are on the crystal's structure and ground state.", "In a wide-gap oxide of Ti, V, Nb, Ta, Mo or W, the gap in r²SCAN is typically 0 to 15% below the measured edge of absorption, by our tests."], "values": {"energy_to_exchange_two_nearby_atoms_eV": 1.41}, "structure": {"cell": {"a": 10.529, "b": 6.092, "c": 6.171, "beta": 125.13}, "sites": [["Ba", "4i", 0.2478, 0, 0.7407], ["La", "2a", 0, 0, 0], ["Nb", "2d", 0, 0.5, 0.5], ["O", "4i", 0.2738, 0, 0.2012], ["O", "8j", 0.0402, 0.2687, 0.3152]], "relaxed_in": "r²SCAN", "starting_structure": "a measured one from the Crystallography Open Database"}, "ground_state": {"method": "r²SCAN", "program": "dft", "energy_above_hull_meV_per_atom": 0, "magnetic_order": "none"}, "notes_on_the_results": {"notes": ["The cheapest pair is Ba–La (3.74 Å), whose exchange takes 1.41 eV.", "The mean distance to the atoms that were nearest to each site goes from 2.78 to 2.45 Å with La on Ba's site (5 O) and from 2.39 to 2.55 Å with Ba on La's site (6 O). The distances that shorten by 0.4 Å or more, to under 3.6 Å, are 2 O–O from 3.63 to 3.19 Å.", "The crystal's gap in r²SCAN is 3.60 eV, and the swap leaves no level deep in it, and no free electrons or holes.", "One Ba lies 6.1 Å away, about as far as the supercell reaches, yet its bond to one O, which is 4.8 Å from the defect, goes from 2.78 to 2.98 Å. So the distortion may be that of the defect and its copies together, and a lone one's may differ. A learned potential (PET-OMat) gave DFT its first guesses, and found no other low minimum by pushing the atoms around this pair, leaving aside any in which it goes back. Also relaxed: Ba–La (3.76 Å), 0.03 eV higher. Further pairs were relaxed only with that potential, which puts La–Nb (4.34 Å), La–Nb (4.31 Å), Ba–Nb (3.71 Å) and Ba–Nb (3.83 Å) higher, though it can misrank them."]}, "run_times": {"this_property": ["The learned potential PET-OMat, relaxations of a supercell with an antisite pair (60 atoms, 6 defect positions): 63 s on 16 vCPUs (AMD EPYC).", "r²SCAN relaxation in a fixed cell, 3 runs (60 atoms, 6 k-points): from 22 s (5 steps) to 24 s (6 steps) on 16 vCPUs (AMD EPYC), summing to 69 s.", "r²SCAN single point, 6 runs (60 atoms): from 23 s (6 k-points, spin-polarised) to 30 s (3×3×3 k-mesh) on 16 vCPUs (AMD EPYC), summing to 2.6 min.", "r²SCAN single point, 2 runs (10 atoms): 10 s (36 k-points) and 18 s (162 k-points) on 4 vCPUs (Intel Xeon).", "Together these used 78 vCPU-minutes.", "Its runs, timed or not, include those on the perfect crystal."]}}